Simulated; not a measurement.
{"formula": "ScRhAu2", "space_group": "P4/mmm", "property": "band gap", "method": {"name": "HSE06, without phonons or spin–orbit coupling", "program": "dft", "known_error": "In our tests HSE06 closed several narrow gaps, of up to 0.3 eV, and an optical one of 0.75 eV. A zero can also be false where the real crystal has a lower symmetry."}, "values": {"band_gap_eV": 0.0, "band_gap_with_spin_orbit_eV": null}, "structure": {"cell": {"a": 3.958, "c": 4.225}, "sites": [["Sc", "1a", 0, 0, 0], ["Rh", "1c", 0.5, 0.5, 0], ["Au", "2e", 0, 0.5, 0.5]], "relaxed_in": "r²SCAN", "starting_structure": "a calculated one from the Open Quantum Materials Database"}, "ground_state": {"method": "r²SCAN", "program": "dft", "energy_above_hull_meV_per_atom": 0, "band_gap_eV": 0.0, "band_gap_with_spin_orbit_eV": 0.0, "magnetic_order": "none"}, "notes_on_the_results": {"notes": ["HSE06 with spin–orbit coupling wasn't run, since so plain a metal would have no gap with it either."]}, "run_times": {"this_property": ["HSE06 single point with band energies (4 atoms, 250 k-points, bands at 6 k-points): 63 s on 16 vCPUs (AMD EPYC)."]}}